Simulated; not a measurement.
{"formula": "RbNp3O9", "space_group": "Pm", "property": "magnetic ground state among collinear orders", "method": {"name": "r²SCAN", "program": "dft", "known_error": "On compounds of Ce, Yb and the actinides in our tests, it told rightly whether a magnet has a net moment or is an antiferromagnet in 29 of 41, and gave moments to 30 of 43 that have no magnetic order."}, "notes": ["The moments are spins alone, and a site's is that within a sphere whose radius is about 0.4 of its atom's shortest bond.", "A label such as Np2 counts that element's sites, in the structure's order.", "The values with spin–orbit coupling rest on a further run, with no atom moved and the spins started along c. All the others leave it out. A small change in an actinide's spin doesn't show that the coupling matters little.", "A partly filled 5f shell has several states in r²SCAN, and a calculation can end in one that is up to 0.1 eV per atom above the lowest, with another gap and another ranking of the magnetic orders. An order of the 5f electrons can distort a crystal far more here than it really does: in our tests it strained a cubic one by 3.5%.", "The moments on neptunium are the spins alone, without the orbital moment, which opposes the spin and is usually as large or larger. The real moments on neptunium, and their order, may be quite different, or they may vanish.", "The fillings of the 5f orbitals in these states weren't compared, so some of the difference between them may not be a coupling of the spins.", "r²SCAN puts the filled 5f levels of neptunium too high and the empty ones too low, so the real gap may be much wider than r²SCAN's, as it was by 1.5 to 2 eV in our tests of three dioxides.", "With spin–orbit coupling a gap in r²SCAN is usually too narrow, so it needn't be nearer the real one than the gap without."], "caution": "Some of these results are doubtful; see the notes after them.", "values": {"magnetic_order": "ferrimagnetic", "kind_of_order_is_decided_in_this_method": true, "net_moment_μB_per_formula_unit": 2.0, "magnetisation_T": 0.1, "site_moments_μB": {"Np2": 1.72, "Np3": 0.94, "Np1": -0.96, "O3": -0.06, "O2": -0.06, "O1": 0.05, "O6": -0.05, "O7": -0.04}, "with_spin_orbit": {"sizes_of_spin_moments_μB": {"Np": {"from": 0.89, "to": 1.5}}, "net_spin_moment_μB_per_formula_unit": 1.78}, "without_it_on_the_same_k_points": {"sizes_of_spin_moments_μB": {"Np": {"from": 0.94, "to": 1.72}}, "net_spin_moment_μB_per_formula_unit": 2.0}, "list_of_orders": [{"order": "parallel spins", "energy_meV_per_magnetic_atom": 0}, {"order": "the ground state's order (spins opposed in 2/3 of the Np–Np pairs at 3.98 Å, none at 4.13 Å and 2/3 at 6.90 Å)", "energy_meV_per_magnetic_atom": 10.4}, {"order": "spins opposed in 2/3 of the Np–Np pairs at 3.98 Å, none at 4.13 Å and 1/3 at 6.90 Å", "energy_meV_per_magnetic_atom": 14.2}, {"order": "spins opposed in none of the Np–Np pairs at 3.98 Å, all at 4.13 Å and none at 6.90 Å", "energy_meV_per_magnetic_atom": 19.0}]}, "structure": {"cell": {"a": 7.915, "b": 4.148, "c": 7.995, "beta": 118.68}, "sites": [["Rb", "1a", 0, 0, 0], ["Np", "1b", 0.0324, 0.5, 0.5747], ["Np", "1b", 0.5317, 0.5, 0.5735], ["Np", "1b", 0.533, 0.5, 0.0742], ["O", "1a", 0.0312, 0, 0.5804], ["O", "1a", 0.5321, 0, 0.0733], ["O", "1a", 0.5383, 0, 0.5826], ["O", "1b", 0.2277, 0.5, 0.8459], ["O", "1b", 0.2447, 0.5, 0.484], ["O", "1b", 0.4352, 0.5, 0.2502], ["O", "1b", 0.6332, 0.5, 0.8989], ["O", "1b", 0.824, 0.5, 0.6737], ["O", "1b", 0.8339, 0.5, 0.3069]], "relaxed_in": "r²SCAN", "starting_structure": "a calculated one from the Alexandria database"}, "ground_state": {"method": "r²SCAN", "program": "dft", "energy_above_hull_meV_per_atom": 35}, "notes_on_the_results": {"notes": ["By their coarse meshes of k-points, the list's energies can be several meV off.", "The crystal's relaxation began in space group P6/mmm with 13 atoms in the primitive cell, and didn't keep that symmetry.", "Spins are opposed in all of the Np1–Np2 pairs at 3.96 Å and in none of the Np2–Np3 pairs at 4.00 Å. The pairs that O bridges at over 140° are Np–O–Np at 3.96 Å (141 to 145°) and 4.06 Å (151 to 154°), all opposed; and Np–O–Np at 4.00 Å (141 to 142°) and 4.15 Å (176 to 180°), all parallel.", "This is the lowest state found from eight collinear starts. The list's distances and energies, per Np, are from rougher runs with fewer k-points, on the structure relaxed from parallel spins. With the two compared states relaxed and with the full k-points, this state lies 72 meV per Np below parallel spins. The list leaves out further states, from +19.9 up.", "This order ends lower than in the list, after a relaxation that strains the crystal by up to 2.0% and shifts atoms by up to 0.49 Å.", "This order would keep the crystal's symmetry, but gains by a distortion that changes it, to which another order led."]}}